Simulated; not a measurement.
{"formula": "W3MnIr4", "space_group": "I4/mmm", "property": "magnetic ground state among collinear orders", "method": {"name": "r²SCAN", "program": "dft", "known_error": "On metals of V to Ni other than oxides and halides in our tests, it told rightly whether a magnet has a net moment or is an antiferromagnet in 82 of 96, made strong magnets' net moments 14% too large on average, and gave moments to 13 of 22 that have no magnetic order. Its competing phases and elements may have used any of our builds. Put on one zero, their energies agreed within 0.13 meV per atom in nine of ten, but about one magnetic run in fifty ended in another state."}, "notes": ["The moments are spins alone, and a site's is that within a sphere whose radius is about 0.4 of its atom's shortest bond.", "A label such as W1 counts that element's sites, in the structure's order.", "The values with spin–orbit coupling rest on a further run, with no atom moved and the spins started along c. All the others leave it out.", "Plain r²SCAN's moments in the antiferromagnetic metals that we tested were about right where the measured ones are large, but 1 to 2 μB too high where those are about 2 μB or less. Plain r²SCAN also gives moments, small or large, to many metals that have no magnetic order."], "caution": "Some of these results are doubtful; see the notes after them.", "structure": {"cell": {"a": 3.909, "c": 15.265}, "sites": [["W", "2a", 0, 0, 0], ["W", "4e", 0, 0, 0.2541], ["Mn", "2b", 0, 0, 0.5], ["Ir", "8g", 0, 0.5, 0.1231]], "relaxed_in": "r²SCAN", "starting_structure": "a calculated one from the Alexandria database"}, "values": {"magnetic_order": "antiferromagnetic", "kind_of_order_is_decided_in_this_method": true, "net_moment_μB_per_formula_unit": 0.0, "site_moments_μB": {"W1": [0.05, -0.05], "Mn": [3.23, -3.23]}, "with_spin_orbit": {"sizes_of_spin_moments_μB": {"Mn": 3.22}}, "without_it_on_the_same_k_points": {"sizes_of_spin_moments_μB": {"Mn": 3.23}}, "list_of_orders": [{"order": "the ground state's order (spins opposed in all of the Mn–Mn pairs at 3.91 Å and half at 8.13 Å)", "energy_meV_per_magnetic_atom": -34}, {"order": "spins opposed in none of the Mn–Mn pairs at 3.91 Å and all at 8.13 Å", "energy_meV_per_magnetic_atom": -14.6}, {"order": "parallel spins", "energy_meV_per_magnetic_atom": 0}, {"order": "spins opposed in half of the Mn–Mn pairs at 3.91 Å and half at 8.13 Å", "energy_meV_per_magnetic_atom": 108}]}, "ground_state": {"method": "r²SCAN", "program": "dft", "energy_above_hull_meV_per_atom": 55}, "notes_on_the_results": {"notes": ["By their coarse meshes of k-points, the list's energies can be several meV off.", "Spins are opposed in all of the Mn–Mn pairs at 3.91 Å and in none at 5.53 Å. The spins form alternating (110) layers, 2.8 Å apart.", "This is the lowest state found from five collinear starts. The list's distances and energies, per Mn, are from rougher runs with fewer k-points, on the structure relaxed from parallel spins. With the two compared states relaxed and with the full k-points, this state lies 41 meV per Mn below parallel spins."]}}